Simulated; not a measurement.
{"formula": "NbMnB", "space_group": "P-62m", "property": "electric field gradients and quadrupole couplings", "method": {"name": "r²SCAN", "program": "dft", "known_error": "In our tests on 74 crystals, 83 quadrupole couplings of various elements lay typically 10% from the measured ones, and within 25% four times in five, though small ones can be far off."}, "notes": ["The gradients are for atoms at rest. Vzz is the tensor's principal value of largest size. A coupling is the size of eQVzz/h, for the isotope's tabulated quadrupole moment Q (Stone, IAEA, INDC(NDS)-0833, 2021). A site's number counts its element's sites in the structure's order."], "caution": "Some of these results are doubtful; see the notes after them.", "structure": {"cell": {"a": 6.11, "c": 3.068}, "sites": [["Nb", "3f", 0.4083, 0, 0], ["Mn", "3g", 0.7541, 0, 0.5], ["B", "1a", 0, 0, 0], ["B", "2d", "1/3", "2/3", 0.5]], "relaxed_in": "r²SCAN", "starting_structure": "a guess, made by putting other elements into another crystal's structure, and relaxing or resizing it with learned potentials"}, "values": {"sites": {"Nb": {"Vzz_1e21_V_per_m2": -2.23, "asymmetry": 0.56, "isotope": "93Nb", "quadrupole_coupling_size_MHz": 17.2, "highest_NQR_line_MHz": 2.8}, "Mn": {"Vzz_1e21_V_per_m2": 5.21, "asymmetry": 0.44, "isotope": "55Mn", "quadrupole_coupling_size_MHz": 41.6, "highest_NQR_line_MHz": 12.0}, "B1": {"Vzz_1e21_V_per_m2": 0.01}, "B2": {"Vzz_1e21_V_per_m2": 0.29, "asymmetry": 0.0, "Vzz_axis": "along c", "isotope": "11B", "quadrupole_coupling_size_MHz": 0.288, "highest_NQR_line_MHz": 0.144}}}, "ground_state": {"method": "r²SCAN", "program": "dft", "energy_above_hull_meV_per_atom": 69, "magnetic_order": "none"}, "notes_on_the_results": {"notes": ["By Löwdin's projections, B1's p orbital along the axis of Vzz holds 0.91 electrons, and the two across it 0.96 each on average; B2's p orbital along the axis of Vzz holds 0.86 electrons, and the two across it 0.95 each on average. These counts move charge from anions to cations, so they compare only between sites with like neighbours, and to about 0.03 electron. In our tests an imbalance of under 0.2 electron followed the gradient poorly.", "At Nb and Mn, a coarser mesh of k-points may change the gradient by up to a quarter, or by 0.04 × 10²¹ V/m² where it is small.", "At B1 the asymmetry comes out as 0.00, with Vzz along c, and 11B's coupling and highest NQR line as 0.0094 and 0.0047 MHz. Only Vzz is given as a value, and it shows only that the gradient is near zero, since in a metal so small a one may be mostly the k-mesh's noise.", "The remaining notes are on the crystal's structure and ground state.", "Learned potentials relaxed some other structures of this formula and put them higher, and DFT didn't calculate them, so one may still be lower."]}, "run_times": {"this_property": ["r²SCAN single point with electric field gradients (9 atoms, 5,292 k-points): 22 s on 16 vCPUs (Intel Xeon).", "r²SCAN single point with electric field gradients (9 atoms, 2,541 k-points): 60 s on 4 vCPUs (Intel Xeon).", "r²SCAN single point (9 atoms, 1,024 k-points): 36 s on 4 vCPUs (Intel Xeon).", "Together these used 12 vCPU-minutes."]}}